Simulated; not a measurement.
{"formula": "BaBiRuO6", "space_group": "P312", "property": "relaxed structure and formation energy", "method": {"name": "r²SCAN", "program": "dft", "known_error": "On oxides and halides in our tests, it missed measured formation enthalpies by 0.07 eV per atom and volumes by 1% on average. Its competing phases and elements may have used any of our builds. Put on one zero, their energies agreed within 0.13 meV per atom in nine of ten, but about one magnetic run in fifty ended in another state."}, "notes": ["A learned potential took the relaxation's first steps, and DFT finished it. No distortion of lower symmetry was looked for, except any that an order of spins or orbitals brings, so the crystal may be unstable against one.", "The values with spin–orbit coupling rest on a further run, with no atom moved and the spins started along c. All the others leave it out. In our tests on four compounds of Pb, formation energies lay 0.12 eV per atom below measured enthalpies on average without the coupling, and 0.03 below with it.", "The hull is built from a list of measured and predicted phases of these elements, in the same method. Most of those were relaxed by a learned potential and then loosely by DFT, which in a few left the potential's cell as it was.", "In our tests the cohesive energies of 22 transition metals missed by 0.4 eV per atom on average, and a compound carries its elements' errors in proportion.", "Without spin–orbit coupling, which lowers free atoms of Tl, Pb, Bi and Po, the cohesive energy is too high.", "The formation energy is relative to bcc Ba, rhombohedral Bi, hcp Ru and O₂ molecules.", "Our list of phases has no other structure of this formula, so none was compared.", "Its gap is called direct or indirect in the zone of the magnetic cell, which is 4 times as large as the crystal's primitive cell and folds its bands.", "The magnetic orders were compared without spin–orbit coupling, which is strong on Ru, and can change which is lowest.", "r²SCAN can choose the wrong magnetic order, or give one to a crystal that really has none."], "caution": "Some of these results are doubtful; see the notes after them.", "values": {"formation_energy_eV_per_atom": -1.569, "energy_above_hull_meV_per_atom": 12, "cohesive_energy_eV_per_atom": 4.64, "band_gap_eV": 0.95, "gap_is_direct": false, "least_direct_gap_eV": 1.0, "density_g_per_cm3": 6.16, "volume_Å3_per_atom": 16.28, "magnetic_order": "antiferromagnetic", "kind_of_order_is_decided_in_this_method": true, "net_moment_μB_per_formula_unit": 0.0, "formation_energy_with_spin_orbit_eV_per_atom": -1.519, "band_gap_with_spin_orbit_eV": 0.94, "dimensions_of_bonding": 3, "is_polar": false, "nearest_neighbours_Å": {"Ru–O": 1.95, "Bi–O": 2.13, "Ba–O": 2.7}, "neighbours": {"Ba": "6 O at 2.70 Å [BaO₆ octahedron, angles 83 to 100°]", "Bi": "6 O at 2.13 Å [BiO₆ octahedron, angles 75 to 97°]", "Ru": "6 O at 1.95 Å [RuO₆ octahedron, angles 84 to 97°]", "O": "1 Ru at 1.95 Å, 1 Bi at 2.13 Å (Ru–O–Bi 101°) and 1 Ba at 2.70 Å"}, "shortest_distances_of_other_pairs_Å": {"Bi–Ru": 3.14}, "lowest_mixture_of_other_formulas": [{"formula": "BaBi2O6", "space_group": "P-31m", "share_of_atoms": 0.5, "formation_energy_eV_per_atom": -1.497, "structure_is_by_analogy": true}, {"formula": "BaRu2O6", "space_group": "P-31m", "share_of_atoms": 0.5, "formation_energy_eV_per_atom": -1.666, "structure_is_by_analogy": true}], "energy_above_that_mixture_meV_per_atom": 12}, "structure": {"cell": {"a": 5.432, "c": 5.736}, "sites": [["Ba", "1a", 0, 0, 0], ["Bi", "1d", "1/3", "2/3", 0.5], ["Ru", "1f", "2/3", "1/3", 0.5], ["O", "6l", 0.3918, 0.0242, 0.6959]], "relaxed_in": "r²SCAN", "before_relaxation": {"source": "a calculated one from the Alexandria database", "space_group": "P312", "cell": {"a": 5.584, "c": 5.708}, "sites": [["Ba", "1a", 0, 0, 0], ["Bi", "1d", "1/3", "2/3", 0.5], ["Ru", "1f", "2/3", "1/3", 0.5], ["O", "6l", 0.3939, 0.0371, 0.6961]]}}, "notes_on_the_results": {"notes": ["Through its 6 O, Ba shares corners with 6 Bi and 6 Ru. Through its 6 O, Bi shares edges with 3 Ru, and corners with 6 Ba. Through its 6 O, Ru shares edges with 3 Bi, and corners with 6 Ba.", "A non-collinear magnetic order, of which none was calculated, is likely to be lower.", "In its magnetic order, a distortion shifts atoms by up to 0.01 Å, which is averaged out in the structure that is given.", "Without a U, the gap in r²SCAN of a compound with moments on an open d shell can be several times too narrow."]}, "run_times": {"relaxation_and_ground_state": ["The learned potential PET-MAD, first guess at the structure, which DFT may not use (9 atoms): 15 s on 4 vCPUs (AMD EPYC).", "r²SCAN single point, 9 runs: from 8 s (9 atoms, 96 k-points, light settings) to 36 s (9 atoms, 384 k-points, spin-polarised) on 4 vCPUs (AMD EPYC), summing to 3.0 min.", "r²SCAN single point, 2 runs (spin-polarised): 29 s (18 atoms, 192 k-points) and 30 s (36 atoms, 48 k-points, light settings) on 16 vCPUs (AMD EPYC).", "r²SCAN relaxation, 3 runs (spin-polarised, 5 steps): from 16 s (9 atoms, 7×7×7 k-mesh) to 68 s (36 atoms, 36 k-points) on 16 vCPUs (AMD EPYC), summing to 1.8 min.", "r²SCAN single point (36 atoms, 96 k-points, spin-polarised): 59 s on 16 vCPUs (AMD EPYC).", "r²SCAN single point with band energies, 3 runs (36 atoms, spin-polarised): from 31 s (30 k-points, bands at 11 k-points) to 2.8 min (96 k-points, bands at 63 k-points) on 16 vCPUs (AMD EPYC), summing to 5.9 min.", "r²SCAN+SOC single point with band energies (36 atoms, 30 k-points, bands at 11 k-points): 80 s on 16 vCPUs (AMD EPYC).", "Together these used 3.1 vCPU-hours."]}}